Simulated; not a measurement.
{"material": "amorphous SiO₂/largely crystalline HfO₂ with an oxide layer of 50% Ba and 50% Mg, at 10.9×10¹⁴ cations/cm²", "family": "thinner and thicker dipole layers between amorphous silica and largely crystalline hafnia", "design": {"dopant": "Ba", "codopant": "Mg", "share": 50, "cations": 12}, "added_cations_1e14_per_cm2": {"Ba": 5.44, "Mg": 5.44}, "method": "Learned potentials made this structure. NEP89 quenched the two films, and PET-MAD relaxed them, and then, with every mass set to 25 u, melted the middle of the stack at 5000 K, held it at 3200 K for 4.5 ps, cooled it to 1400 K in 9 ps and then to 100 K, and relaxed it. r²SCAN at 500 eV (PAW, Γ point, dipole correction) then relaxed it for up to 12 steps, towards 0.12 eV/Å. Atoms tagged 0 stayed where the potentials put them, and those tagged 2 moved as one body. The undoped stacks' and crystalline oxides' values were calculated beforehand in the DFT code, with the same PAW files. A threshold shift is the vacuum step of a blank, which is the same stack with a layer of HfO₂, less this stack's. The blank's layer has as many cations as this one. What HSE06 adds to the blank is taken from a blank with eight. No cell was tested for whether bonds still join the silica to the hafnia.", "check_against_measurements": "At this dose the method failed its check. With La, Al and Y, mean shifts from the blank were 0.37 V off, where predicting no shift gives 0.29, though the three came out in the measured order. From the stack with no layer, which wasn't the check's zero, they were 0.20 V off. The measured values were interpolated or scaled from other doses, and the other elements and quantities are unchecked at this one. No measured shift was compared for Ba. Measured with Mg alone, in other stacks: −0.2 V (Ritzenthaler et al., ICICDT 2015) and −0.5 V (Sato et al., VLSI Symposium 2008), both at unknown doses.", "limits": "There is no silicon channel, gate metal or fixed charge, and the layer was put at the interface by hand. The potentials have no explicit long-range electrostatics. PET-MAD's energies favour large dipoles more than r²SCAN's do, so it probably exaggerates differences between layers. The slab's free faces can set its gap. The melt's height is fixed by an assumed volume for each oxide, which the added thickness mostly repeats.", "note": "This is one small glass. Its step scatters from glass to glass by 0.6 to 1.2 V, depending on the layer, so only the mean of many is a prediction. A state's shares are as the DFT code divides it among the atoms, and another division would give other shares.", "zero_of_the_shifts": "The blank only adds HfO₂ to HfO₂, which should shift nothing, yet its vacuum step lies 0.41 ± 0.05 V from that of the stack with no layer, for an unknown cause. So the zero of these shifts is unsure by about that much, and those from the blank were mostly more negative than the measured ones.", "threshold_shift_of_all_cells_V": {"mean": -1.386, "standard_error": 0.094, "cells": 127, "mean_from_the_stack_with_no_layer": -0.976}, "r2SCAN": {"vacuum_step_hafnia_less_silica_eV": -0.119, "slab_gap_eV": 3.941, "highest_filled_state_shares": {"Si": 0.0, "O": 0.95, "Hf": 0.04, "Ba": 0.0, "Mg": 0.0}, "lowest_empty_state_shares": {"Si": 0.17, "O": 0.65, "Hf": 0.01, "Ba": 0.03, "Mg": 0.14}, "threshold_shift_V": -1.81, "largest_force_left_eV_per_angstrom": 0.113, "dopants": {"Ba": {"effective_coordination_number": 5.71, "oxygen_bond_angstrom": 2.725, "share_of_its_oxygens_on_Si": 0.61, "share_of_its_oxygens_on_Hf": 0.45}, "Mg": {"effective_coordination_number": 4.34, "oxygen_bond_angstrom": 2.011, "share_of_its_oxygens_on_Si": 0.57, "share_of_its_oxygens_on_Hf": 0.52}}, "Si_O_Si_bridges": 40, "oxygens_on_one_Si": 16, "O_O_bonds": 0}, "structure_from_the_learned_potentials": {"cell_angstrom": [10.5, 10.5, 30.0], "elements": "Si Si O O Si O O Si O Si Si Si O O O O Si Si O O O O Si O O O O O Si O Si O O O O O Si O Si O Si O O O O O O O O O Si O Si Si Si Si O Si O O O O O Si Si O O O O O O Si O Hf O Hf O O O O O O O O O Hf O Hf Hf O O O O O O Hf Hf O Hf Hf O O O O O O Hf Hf O Hf Hf Hf O O Hf O Hf O O Hf O Hf O O Hf Hf O Hf O O O O O O Hf O O O O Hf O Hf O O O O Ba O O O O Ba O Mg Ba O Mg Ba Ba O Mg Mg O O O Ba Mg Mg", "tags": "011000010001101000101101010110100101011010111000000101110001111011010101222121111121211212211212111121122221112122212222222212112221112211221111111111111111111111111111", "positions_angstrom": [[4.136, 7.156, 6.307], [9.985, 10.075, 15.022], [7.524, 3.496, 11.237], [8.192, 3.64, 8.625], [0.783, 10.255, 5.959], [3.46, 0.611, 8.991], [5.888, 6.121, 8.525], [5.016, 8.876, 11.765], [10.328, 5.417, 7.904], [1.398, 2.364, 6.452], [1.23, 7.497, 5.878], [8.055, 8.704, 13.026], [1.284, 8.794, 11.083], [1.045, 3.868, 6.028], [3.449, 2.474, 10.698], [9.166, 0.664, 8.824], [3.33, 0.616, 7.383], [4.938, 7.411, 8.922], [8.159, 7.402, 13.911], [4.761, 0.127, 6.844], [4.901, 4.712, 10.923], [9.096, 8.905, 11.777], [5.347, 4.935, 7.503], [4.593, 10.354, 11.095], [4.253, 4.158, 8.412], [3.741, 0.792, 14.076], [7.31, 9.97, 7.06], [1.289, 6.114, 9.786], [10.347, 8.145, 11.125], [4.71, 5.647, 6.188], [8.7, 3.698, 10.163], [0.608, 2.029, 7.833], [0.932, 1.259, 5.323], [1.045, 0.756, 10.097], [3.703, 7.352, 7.866], [1.342, 4.503, 12.003], [5.804, 9.42, 7.128], [5.542, 2.179, 9.636], [2.72, 3.602, 15.56], [8.168, 1.87, 6.678], [10.47, 1.507, 9.248], [9.794, 10.191, 6.555], [9.659, 1.035, 15.759], [8.229, 2.487, 13.548], [4.01, 8.483, 12.936], [0.265, 6.257, 5.434], [1.03, 7.616, 7.507], [5.348, 8.243, 6.06], [2.071, 10.156, 6.977], [5.714, 8.797, 8.632], [7.937, 3.423, 7.052], [9.907, 2.61, 10.302], [8.584, 0.428, 7.302], [4.4, 1.201, 10.24], [4.567, 3.565, 9.936], [0.519, 5.483, 11.089], [6.418, 3.913, 6.875], [10.377, 4.962, 6.341], [2.784, 7.264, 5.45], [4.687, 7.714, 10.545], [0.061, 6.766, 12.016], [9.509, 5.03, 10.598], [2.832, 2.395, 16.629], [0.256, 6.779, 8.672], [6.99, 3.155, 12.76], [6.561, 8.979, 12.318], [2.973, 2.084, 6.754], [9.836, 7.759, 9.559], [0.846, 8.879, 5.108], [1.24, 3.262, 14.905], [8.918, 4.305, 6.097], [4.782, 2.003, 14.059], [3.503, 0.282, 24.828], [10.122, 7.28, 23.365], [5.989, 2.031, 23.065], [5.582, 3.736, 19.293], [5.986, 5.53, 23.072], [4.504, 8.178, 18.693], [9.656, 1.788, 18.875], [7.473, 7.646, 20.199], [4.469, 2.036, 19.155], [6.544, 4.475, 13.629], [0.737, 9.028, 23.072], [1.685, 6.979, 17.782], [0.735, 5.531, 23.078], [3.261, 5.647, 20.807], [9.653, 6.055, 18.944], [2.21, 2.031, 24.457], [0.809, 7.251, 19.582], [8.751, 3.779, 24.833], [8.712, 2.036, 22.869], [9.958, 0.326, 21.221], [9.49, 3.841, 21.036], [3.465, 2.037, 22.873], [4.684, 7.243, 21.257], [10.122, 3.78, 23.362], [0.932, 0.414, 19.671], [3.924, 3.427, 14.367], [8.628, 2.008, 20.64], [9.099, 0.128, 17.791], [5.987, 9.029, 23.07], [4.27, 5.516, 19.022], [6.894, 2.68, 20.347], [3.463, 9.028, 22.876], [3.5, 3.78, 24.831], [8.709, 5.529, 22.876], [2.208, 5.529, 24.462], [3.513, 8.983, 20.633], [0.878, 0.338, 17.583], [8.634, 9.1, 20.697], [2.208, 9.029, 24.46], [8.621, 5.7, 20.585], [8.751, 0.283, 24.823], [8.75, 7.28, 24.835], [7.457, 9.028, 24.458], [9.893, 7.346, 21.229], [10.125, 0.28, 23.356], [6.31, 3.779, 24.883], [3.46, 5.529, 22.875], [7.459, 2.031, 24.453], [3.5, 7.279, 24.83], [4.875, 0.281, 23.358], [6.312, 0.282, 24.883], [1.06, 3.778, 24.889], [3.477, 1.795, 20.805], [7.457, 5.529, 24.46], [1.766, 2.21, 19.82], [6.258, 4.47, 15.754], [1.062, 0.281, 24.883], [1.06, 7.282, 24.892], [6.309, 7.281, 24.885], [9.885, 9.049, 19.044], [5.994, 3.453, 17.408], [7.875, 0.101, 19.624], [4.872, 3.78, 23.358], [8.711, 9.026, 22.875], [4.304, 3.806, 21.168], [6.897, 5.272, 19.712], [0.737, 2.032, 23.07], [4.872, 7.278, 23.359], [2.278, 0.113, 21.12], [3.684, 6.894, 17.199], [1.511, 5.323, 20.037], [2.211, 7.45, 21.046], [3.128, 8.543, 16.082], [2.903, 5.114, 16.1], [0.688, 3.945, 18.187], [1.004, 10.298, 14.452], [4.733, 0.144, 21.213], [5.625, 2.203, 12.645], [5.465, 6.232, 16.3], [1.287, 1.966, 12.458], [9.984, 8.969, 16.214], [1.423, 8.931, 17.163], [7.973, 7.333, 16.934], [8.078, 4.976, 16.052], [7.768, 1.187, 15.017], [4.968, 0.557, 17.273], [3.812, 5.734, 12.8], [8.634, 9.978, 14.019], [3.012, 9.48, 14.322], [5.756, 6.928, 19.672], [5.948, 1.993, 15.184], [7.468, 10.469, 16.732], [1.978, 9.147, 19.183], [9.399, 5.081, 13.945], [2.086, 9.76, 9.741], [1.2, 1.444, 15.967]]}, "structure_after_r2SCAN": {"cell_angstrom": [10.5, 10.5, 30.0], "elements": "Si Si O O Si O O Si O Si Si Si O O O O Si Si O O O O Si O O O O O Si O Si O O O O O Si O Si O Si O O O O O O O O O Si O Si Si Si Si O Si O O O O O Si Si O O O O O O Si O Hf O Hf O O O O O O O O O Hf O Hf Hf O O O O O O Hf Hf O Hf Hf O O O O O O Hf Hf O Hf Hf Hf O O Hf O Hf O O Hf O Hf O O Hf Hf O Hf O O O O O O Hf O O O O Hf O Hf O O O O Ba O O O O Ba O Mg Ba O Mg Ba Ba O Mg Mg O O O Ba Mg Mg", "tags": "011000010001101000101101010110100101011010111000000101110001111011010101222121111121211212211212111121122221112122212222222212112221112211221111111111111111111111111111", "positions_angstrom": [[4.136, 7.156, 6.307], [9.662, 10.126, 14.842], [7.435, 3.52, 11.196], [8.192, 3.64, 8.625], [0.783, 10.255, 5.959], [3.46, 0.611, 8.991], [5.888, 6.121, 8.525], [4.81, 8.873, 11.732], [10.328, 5.417, 7.904], [1.398, 2.364, 6.452], [1.23, 7.497, 5.878], [7.821, 8.703, 12.89], [1.116, 8.882, 11.216], [1.045, 3.868, 6.028], [3.343, 2.545, 10.614], [9.166, 0.664, 8.824], [3.33, 0.616, 7.383], [4.938, 7.411, 8.922], [7.865, 7.394, 13.769], [4.761, 0.127, 6.844], [4.868, 4.748, 10.912], [8.864, 8.854, 11.647], [5.347, 4.935, 7.503], [4.262, 10.338, 11.086], [4.253, 4.158, 8.412], [3.416, 0.726, 13.697], [7.31, 9.97, 7.06], [1.256, 6.136, 9.817], [10.21, 8.17, 11.109], [4.71, 5.647, 6.188], [8.66, 3.684, 10.168], [0.608, 2.029, 7.833], [0.932, 1.259, 5.323], [1.074, 0.774, 10.097], [3.703, 7.352, 7.866], [1.276, 4.56, 12.032], [5.804, 9.42, 7.128], [5.496, 2.188, 9.68], [2.386, 3.565, 15.341], [8.168, 1.87, 6.678], [10.478, 1.496, 9.25], [9.794, 10.191, 6.555], [9.276, 1.058, 15.592], [7.894, 2.495, 13.502], [3.799, 8.437, 12.871], [0.265, 6.257, 5.434], [1.03, 7.616, 7.507], [5.348, 8.243, 6.06], [2.071, 10.156, 6.977], [5.714, 8.797, 8.632], [7.937, 3.423, 7.052], [9.867, 2.592, 10.298], [8.584, 0.428, 7.302], [4.312, 1.252, 10.26], [4.522, 3.596, 9.939], [0.448, 5.52, 11.108], [6.418, 3.913, 6.875], [10.377, 4.962, 6.341], [2.784, 7.264, 5.45], [4.545, 7.734, 10.498], [-0.073, 6.796, 12.003], [9.458, 5.02, 10.6], [2.569, 2.298, 16.319], [0.256, 6.779, 8.672], [6.714, 3.158, 12.644], [6.344, 9.047, 12.205], [2.973, 2.084, 6.754], [9.809, 7.759, 9.524], [0.846, 8.879, 5.108], [0.824, 3.323, 14.845], [8.918, 4.305, 6.097], [4.425, 1.955, 13.823], [3.047, 0.307, 24.553], [9.667, 7.304, 23.089], [5.533, 2.055, 22.789], [5.16, 3.751, 19.034], [5.53, 5.554, 22.796], [4.09, 8.208, 18.42], [9.224, 1.807, 18.631], [7.034, 7.667, 19.949], [4.026, 2.077, 18.869], [6.183, 4.453, 13.501], [0.282, 9.053, 22.797], [1.3, 6.971, 17.505], [0.279, 5.556, 22.802], [2.83, 5.665, 20.536], [9.215, 6.092, 18.677], [1.754, 2.056, 24.181], [0.388, 7.258, 19.312], [8.295, 3.804, 24.558], [8.256, 2.06, 22.594], [9.507, 0.344, 20.956], [9.043, 3.867, 20.733], [3.009, 2.062, 22.597], [4.243, 7.262, 20.977], [9.666, 3.805, 23.086], [0.503, 0.442, 19.437], [3.452, 3.312, 14.022], [8.18, 2.034, 20.393], [8.687, 0.131, 17.572], [5.532, 9.054, 22.794], [3.847, 5.542, 18.738], [6.445, 2.695, 20.102], [3.007, 9.053, 22.6], [3.045, 3.804, 24.556], [8.253, 5.554, 22.601], [1.753, 5.554, 24.186], [3.067, 9.004, 20.388], [0.492, 0.35, 17.369], [8.2, 9.112, 20.439], [1.752, 9.053, 24.184], [8.175, 5.732, 20.322], [8.295, 0.307, 24.548], [8.294, 7.305, 24.559], [7.002, 9.053, 24.182], [9.46, 7.374, 20.951], [9.67, 0.305, 23.081], [5.854, 3.803, 24.607], [3.004, 5.554, 22.599], [7.004, 2.056, 24.178], [3.044, 7.304, 24.554], [4.42, 0.305, 23.083], [5.856, 0.307, 24.607], [0.604, 3.803, 24.613], [3.041, 1.831, 20.527], [7.002, 5.553, 24.184], [1.333, 2.236, 19.543], [5.985, 4.495, 15.615], [0.607, 0.306, 24.607], [0.604, 7.307, 24.617], [5.854, 7.305, 24.61], [9.444, 9.052, 18.778], [5.738, 3.408, 17.2], [7.434, 0.111, 19.355], [4.416, 3.804, 23.082], [8.256, 9.051, 22.599], [3.873, 3.829, 20.892], [6.466, 5.297, 19.447], [0.282, 2.056, 22.794], [4.416, 7.302, 23.083], [1.84, 0.144, 20.868], [3.31, 6.886, 16.976], [1.089, 5.337, 19.747], [1.772, 7.455, 20.782], [2.766, 8.538, 15.843], [2.693, 5.069, 15.831], [0.141, 3.962, 17.956], [0.681, 10.38, 14.294], [4.289, 0.164, 20.916], [5.371, 2.17, 12.451], [5.156, 6.249, 16.099], [1.173, 2.027, 12.422], [9.659, 8.991, 15.995], [1.071, 8.946, 16.921], [7.618, 7.404, 16.69], [7.796, 4.992, 15.893], [7.372, 1.149, 14.857], [4.6, 0.456, 17.126], [3.708, 5.747, 12.814], [8.343, 10.0, 13.828], [2.638, 9.468, 14.105], [5.331, 6.951, 19.405], [5.524, 1.928, 14.994], [7.083, 10.392, 16.477], [1.543, 9.151, 18.94], [9.151, 5.037, 13.815], [2.244, 9.81, 10.082], [0.822, 1.476, 15.82]]}, "run_times": ["melt and quench of 2 cells with the learned potential PET-MAD, 64 runs (168 atoms): 2,081 to 5,093 s each on 4 vCPUs (AMD EPYC, Intel Xeon).", "r²SCAN relaxation, 127 runs (168 atoms): 87 to 958 s each on 16 vCPUs (AMD EPYC, Intel Xeon).", "HSE06 single point, 4 runs (168 atoms): 447 to 773 s each on 16 vCPUs (AMD EPYC, Intel Xeon)."]}